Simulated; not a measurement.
{"formula": "RbSrScF6", "space_group": "Imma", "property": "Bader charges", "method": {"name": "r²SCAN, with Bader's analysis of the density", "program": "our DFT code", "known_error": "In our tests on over 100 crystals, our DFT code's and VASP's mean charges of an element differed by 0.01 e in the median, and by about 0.3 e at most, in perchlorates, where our DFT code's match a calculation with all the electrons."}, "notes": ["Sites are numbered by element in the order of the structure's list, and are given only where an element's atoms differ by 0.05 e or more.", "A Bader charge is not an oxidation state: in a salt it's usually smaller, and in an alloy it also counts how the atoms share the space.", "Our own script averages the atoms' charges, and gives any maximum of the density on a bond between two like atoms of a non-metal or metalloid to those atoms.", "The remaining notes are on the crystal's structure and ground state.", "The gap of a halide in r²SCAN is typically 25 to 35% too narrow, by our tests."], "values": {"mean_charges_e": {"Rb": 0.93, "Sr": 1.73, "Sc": 2.23, "F": -0.81}, "charges_of_unlike_sites_e": {"F1": -0.81, "F2": -0.86, "F3": -0.8}, "mean_basin_volumes_Å3": {"Rb": 28.3, "Sr": 17.0, "Sc": 8.1, "F": 17.1}}, "structure": {"cell": {"a": 7.651, "b": 7.917, "c": 10.476}, "sites": [["Rb", "4e", 0, 0.25, 0.5973], ["Sr", "4a", 0, 0, 0], ["Sc", "4c", 0.25, 0.25, 0.25], ["F", "4e", 0, 0.25, 0.1794], ["F", "4e", 0, 0.25, 0.8778], ["F", "16j", 0.216, 0.0729, 0.382]], "relaxed_in": "r²SCAN", "starting_structure": "a calculated one from the Alexandria database"}, "ground_state": {"method": "r²SCAN", "program": "our DFT code", "energy_above_hull_meV_per_atom": 69, "magnetic_order": "none"}, "run_times": {"this_property": ["Our DFT code, r²SCAN single point with Bader charges (18 atoms, 5×5×5 k-mesh): 27 s on 4 vCPUs (Intel Xeon)."]}}